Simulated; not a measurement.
{"formula": "ThH2Cl2", "space_group": "R-3m", "property": "electric field gradients and quadrupole couplings", "method": {"name": "r²SCAN+rVV10", "program": "dft", "known_error": "In our tests on 74 crystals, 83 quadrupole couplings of various elements lay typically 10% from the measured ones, and within 25% four times in five, though small ones can be far off."}, "notes": ["The gradients are for atoms at rest. Vzz is the tensor's principal value of largest size. A coupling is the size of eQVzz/h, for the isotope's tabulated quadrupole moment Q (Stone, IAEA, INDC(NDS)-0833, 2021).", "Spin–orbit coupling is left out, which can move the gradients at and beside Th. In our tests it moved some heavy elements' by next to nothing, and Bi's in Bi₂Se₃ by over half.", "We haven't compared a gradient at Th with measurement, so the known error doesn't cover it.", "Our tests had no ²H.", "The remaining notes are on the crystal's structure and ground state.", "The gap in r²SCAN+rVV10 is typically 20 to 30% too narrow, by our tests.", "With spin–orbit coupling a gap in r²SCAN+rVV10 is usually too narrow, so it needn't be nearer the real one than the gap without."], "structure": {"cell": {"a": 3.799, "c": 22.955}, "sites": [["Th", "3a", 0, 0, 0], ["H", "6c", 0, 0, 0.3122], ["Cl", "6c", 0, 0, 0.4223]], "relaxed_in": "r²SCAN+rVV10", "starting_structure": "a calculated one from the Alexandria database"}, "values": {"sites": {"Th": {"Vzz_1e21_V_per_m2": 35.4, "asymmetry": 0.0, "isotope": "229Th", "quadrupole_coupling_size_MHz": 2660, "highest_NQR_line_MHz": 798}, "H": {"Vzz_1e21_V_per_m2": -0.56, "asymmetry": 0.0, "isotope": "2H", "quadrupole_coupling_size_MHz": 0.039, "highest_NQR_line_MHz": 0.029}, "Cl": {"Vzz_1e21_V_per_m2": -0.132, "asymmetry": 0.0, "Vzz_axis": "along c (towards a neighbouring H)", "isotope": "35Cl", "quadrupole_coupling_size_MHz": 0.26, "highest_NQR_line_MHz": 0.13}}}, "ground_state": {"method": "r²SCAN+rVV10", "program": "dft", "energy_above_hull_meV_per_atom": 19, "magnetic_order": "none"}, "notes_on_the_results": {"notes": ["By Löwdin's projections, Cl's p orbital along the axis of Vzz holds 1.78 electrons, and the two across it 1.78 each on average. These counts move charge from anions to cations, so they compare only between sites with like neighbours, and to about 0.03 electron. In our tests an imbalance of under 0.2 electron followed the gradient poorly."]}, "run_times": {"this_property": ["r²SCAN+rVV10 single point with electric field gradients (5 atoms, 400 k-points): 4 s on 4 vCPUs (AMD EPYC).", "r²SCAN+rVV10 single point (5 atoms, 400 k-points): 4 s on 4 vCPUs (AMD EPYC).", "Together these used 32 vCPU-seconds."]}}